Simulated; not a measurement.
{"series": "On BaF₂(111), one Ba atom takes one H after another", "what_changes": "their number", "about": "These values are gathered from the members' own records, and the series may have further members that aren't given here. A pair of members is compared in the methods that have both. The methods disagree on it if two put it in opposite orders, each by more than any stated margin, and it's otherwise too close to tell if one is within that margin. Signs are counted likewise. A percentage is null where the mean size is within the margin. Agreement between methods doesn't show that they're right.", "quantities": [{"quantity": "the energy to take up the last ligand from its acid, in eV", "methods_and_checks": ["A model of a step in thermal atomic layer etching. Materials and reagents are varied systematically, so this pair needn't be a known or workable etch. Each value is the energy of its equation's right side less the left, so a large positive one is a very unfavourable step. What isn't in square brackets is a gas. Each gas is the one written molecule, though some would condense or form dimers, as those of Al and Ga do strongly. Plane-wave PAW DFT, with no zero-point terms. Learned potentials proposed the structures, r²SCAN+rVV10 converged them, and any other method is a single point on those. RPBE has no dispersion term, so can put a state that dispersion binds, as it does a large adsorbed molecule, far too high. This sort missed our check against the temperatures at which chlorosilanes and TiCl₄ begin to etch fluoride powders, which tests only an order. Over 17 cases, the energy of an atom's whole removal from one flat face in r²SCAN+rVV10 put 28 of 38 like pairs (74%) in the measured order, where the mark was 75% and chance gives 50%. Those cases rest on seven slabs, and no other ligand or sort of surface was tested. With two or more ligands on the atom, one search alone can miss a far lower form. "], "members": [{"member": "1", "note": "[surface] + H₂ → [Ba with 1 H] + HF.", "r²SCAN+rVV10": 2.51, "HSE06-D3(BJ)": 2.29, "rev-vdW-DF2": 2.45, "RPBE": 2.31, "ωB97M-V": 2.38}, {"member": "2", "note": "[Ba with 1 H] + H₂ → [Ba with 2 H] + HF. With 2 H, a form with a ligand on a neighbouring atom may lie lower.", "r²SCAN+rVV10": 2.52, "HSE06-D3(BJ)": 2.3, "rev-vdW-DF2": 2.46, "RPBE": 2.32, "ωB97M-V": 2.4}], "agreement": {"margin": 0.03, "all methods but RPBE": {"on_each_member's_sign": {"agree": 2, "disagree": 0}, "on_each_pair's_order": {"agree": 0, "disagree": 0, "too_close_to_tell": 1}}, "all methods": {"on_each_member's_sign": {"agree": 2, "disagree": 0}, "on_each_pair's_order": {"agree": 0, "disagree": 0, "too_close_to_tell": 1}}, "HSE06-D3(BJ) against r²SCAN+rVV10": {"on_each_member's_sign": {"agree": 2, "disagree": 0}, "on_each_pair's_order": {"agree": 0, "disagree": 0, "too_close_to_tell": 1}, "mean_difference": -0.22, "mean_absolute_difference_as_percent_of_the_mean_size": 8.7, "mean_absolute_difference_in_changes_between_members_as_percent_of_their_mean_size": null}, "rev-vdW-DF2 against r²SCAN+rVV10": {"on_each_member's_sign": {"agree": 2, "disagree": 0}, "on_each_pair's_order": {"agree": 0, "disagree": 0, "too_close_to_tell": 1}, "mean_difference": -0.06, "mean_absolute_difference_as_percent_of_the_mean_size": 2.4, "mean_absolute_difference_in_changes_between_members_as_percent_of_their_mean_size": null}, "ωB97M-V against r²SCAN+rVV10": {"on_each_member's_sign": {"agree": 2, "disagree": 0}, "on_each_pair's_order": {"agree": 0, "disagree": 0, "too_close_to_tell": 1}, "mean_difference": -0.125, "mean_absolute_difference_as_percent_of_the_mean_size": 5.0, "mean_absolute_difference_in_changes_between_members_as_percent_of_their_mean_size": null}, "RPBE against r²SCAN+rVV10": {"on_each_member's_sign": {"agree": 2, "disagree": 0}, "on_each_pair's_order": {"agree": 0, "disagree": 0, "too_close_to_tell": 1}, "mean_difference": -0.2, "mean_absolute_difference_as_percent_of_the_mean_size": 8.0, "mean_absolute_difference_in_changes_between_members_as_percent_of_their_mean_size": null}}}, {"quantity": "the energy for the atom to leave with its ligands, in eV", "methods_and_checks": ["A model of a step in thermal atomic layer etching. Materials and reagents are varied systematically, so this pair needn't be a known or workable etch. Each value is the energy of its equation's right side less the left, so a large positive one is a very unfavourable step. What isn't in square brackets is a gas. Each gas is the one written molecule, though some would condense or form dimers, as those of Al and Ga do strongly. Plane-wave PAW DFT, with no zero-point terms. Learned potentials proposed the structures, r²SCAN+rVV10 converged them, and any other method is a single point on those. RPBE has no dispersion term, so can put a state that dispersion binds, as it does a large adsorbed molecule, far too high. This sort missed our check against the temperatures at which chlorosilanes and TiCl₄ begin to etch fluoride powders, which tests only an order. Over 17 cases, the energy of an atom's whole removal from one flat face in r²SCAN+rVV10 put 28 of 38 like pairs (74%) in the measured order, where the mark was 75% and chance gives 50%. Those cases rest on seven slabs, and no other ligand or sort of surface was tested. With two or more ligands on the atom, one search alone can miss a far lower form. "], "members": [{"member": "1", "note": "[Ba with 1 H] → [vacancy] + BaHF.", "r²SCAN+rVV10": 5.87, "HSE06-D3(BJ)": 5.8, "rev-vdW-DF2": 5.41, "RPBE": 4.26, "ωB97M-V": 6.08}, {"member": "2", "note": "[Ba with 2 H] → [vacancy] + BaH₂. With 2 H, a form with a ligand on a neighbouring atom may lie lower.", "r²SCAN+rVV10": 5.83, "HSE06-D3(BJ)": 5.81, "rev-vdW-DF2": 5.42, "RPBE": 4.32, "ωB97M-V": 6.06}], "agreement": {"margin": 0.03, "all methods but RPBE": {"on_each_member's_sign": {"agree": 2, "disagree": 0}, "on_each_pair's_order": {"agree": 0, "disagree": 0, "too_close_to_tell": 1}}, "all methods": {"on_each_member's_sign": {"agree": 2, "disagree": 0}, "on_each_pair's_order": {"agree": 0, "disagree": 1}}, "HSE06-D3(BJ) against r²SCAN+rVV10": {"on_each_member's_sign": {"agree": 2, "disagree": 0}, "on_each_pair's_order": {"agree": 0, "disagree": 0, "too_close_to_tell": 1}, "mean_difference": -0.045, "mean_absolute_difference_as_percent_of_the_mean_size": 0.8, "mean_absolute_difference_in_changes_between_members_as_percent_of_their_mean_size": 125.0}, "rev-vdW-DF2 against r²SCAN+rVV10": {"on_each_member's_sign": {"agree": 2, "disagree": 0}, "on_each_pair's_order": {"agree": 0, "disagree": 0, "too_close_to_tell": 1}, "mean_difference": -0.435, "mean_absolute_difference_as_percent_of_the_mean_size": 7.4, "mean_absolute_difference_in_changes_between_members_as_percent_of_their_mean_size": 125.0}, "ωB97M-V against r²SCAN+rVV10": {"on_each_member's_sign": {"agree": 2, "disagree": 0}, "on_each_pair's_order": {"agree": 0, "disagree": 0, "too_close_to_tell": 1}, "mean_difference": 0.22, "mean_absolute_difference_as_percent_of_the_mean_size": 3.8, "mean_absolute_difference_in_changes_between_members_as_percent_of_their_mean_size": 50.0}, "RPBE against r²SCAN+rVV10": {"on_each_member's_sign": {"agree": 2, "disagree": 0}, "on_each_pair's_order": {"agree": 0, "disagree": 1}, "mean_difference": -1.56, "mean_absolute_difference_as_percent_of_the_mean_size": 26.7, "mean_absolute_difference_in_changes_between_members_as_percent_of_their_mean_size": 250.0}}}, {"quantity": "the energy of the whole removal from this site, in eV", "methods_and_checks": ["A model of a step in thermal atomic layer etching. Materials and reagents are varied systematically, so this pair needn't be a known or workable etch. Each value is the energy of its equation's right side less the left, so a large positive one is a very unfavourable step. What isn't in square brackets is a gas. Each gas is the one written molecule, though some would condense or form dimers, as those of Al and Ga do strongly. Plane-wave PAW DFT, with no zero-point terms. Learned potentials proposed the structures, r²SCAN+rVV10 converged them, and any other method is a single point on those. RPBE has no dispersion term, so can put a state that dispersion binds, as it does a large adsorbed molecule, far too high. This sort missed our check against the temperatures at which chlorosilanes and TiCl₄ begin to etch fluoride powders, which tests only an order. Over 17 cases, the energy of an atom's whole removal from one flat face in r²SCAN+rVV10 put 28 of 38 like pairs (74%) in the measured order, where the mark was 75% and chance gives 50%. Those cases rest on seven slabs, and no other ligand or sort of surface was tested. With two or more ligands on the atom, one search alone can miss a far lower form. "], "members": [{"member": "1", "note": "[surface] + H₂ → [vacancy] + BaHF + HF.", "r²SCAN+rVV10": 8.38, "HSE06-D3(BJ)": 8.09, "rev-vdW-DF2": 7.86, "RPBE": 6.57, "ωB97M-V": 8.46}, {"member": "2", "note": "[surface] + 2 H₂ → [vacancy] + BaH₂ + 2 HF.", "r²SCAN+rVV10": 10.86, "HSE06-D3(BJ)": 10.4, "rev-vdW-DF2": 10.33, "RPBE": 8.95, "ωB97M-V": 10.84}], "agreement": {"margin": 0.03, "all methods but RPBE": {"on_each_member's_sign": {"agree": 2, "disagree": 0}, "on_each_pair's_order": {"agree": 1, "disagree": 0}}, "all methods": {"on_each_member's_sign": {"agree": 2, "disagree": 0}, "on_each_pair's_order": {"agree": 1, "disagree": 0}}, "HSE06-D3(BJ) against r²SCAN+rVV10": {"on_each_member's_sign": {"agree": 2, "disagree": 0}, "on_each_pair's_order": {"agree": 1, "disagree": 0}, "mean_difference": -0.375, "mean_absolute_difference_as_percent_of_the_mean_size": 3.9, "mean_absolute_difference_in_changes_between_members_as_percent_of_their_mean_size": 6.9}, "rev-vdW-DF2 against r²SCAN+rVV10": {"on_each_member's_sign": {"agree": 2, "disagree": 0}, "on_each_pair's_order": {"agree": 1, "disagree": 0}, "mean_difference": -0.525, "mean_absolute_difference_as_percent_of_the_mean_size": 5.5, "mean_absolute_difference_in_changes_between_members_as_percent_of_their_mean_size": 0.4}, "ωB97M-V against r²SCAN+rVV10": {"on_each_member's_sign": {"agree": 2, "disagree": 0}, "on_each_pair's_order": {"agree": 1, "disagree": 0}, "mean_difference": 0.03, "mean_absolute_difference_as_percent_of_the_mean_size": 0.5, "mean_absolute_difference_in_changes_between_members_as_percent_of_their_mean_size": 4.0}, "RPBE against r²SCAN+rVV10": {"on_each_member's_sign": {"agree": 2, "disagree": 0}, "on_each_pair's_order": {"agree": 1, "disagree": 0}, "mean_difference": -1.86, "mean_absolute_difference_as_percent_of_the_mean_size": 19.3, "mean_absolute_difference_in_changes_between_members_as_percent_of_their_mean_size": 4.0}}}, {"quantity": "the energy of the whole removal from the bulk crystal, in eV", "methods_and_checks": ["A model of a step in thermal atomic layer etching. Materials and reagents are varied systematically, so this pair needn't be a known or workable etch. Each value is the energy of its equation's right side less the left, so a large positive one is a very unfavourable step. What isn't in square brackets is a gas. Each gas is the one written molecule, though some would condense or form dimers, as those of Al and Ga do strongly. Plane-wave PAW DFT, with no zero-point terms. Learned potentials proposed the structures, r²SCAN+rVV10 converged them, and any other method is a single point on those. RPBE has no dispersion term, so can put a state that dispersion binds, as it does a large adsorbed molecule, far too high. This sort missed our check against the temperatures at which chlorosilanes and TiCl₄ begin to etch fluoride powders, which tests only an order. Over 17 cases, the energy of an atom's whole removal from one flat face in r²SCAN+rVV10 put 28 of 38 like pairs (74%) in the measured order, where the mark was 75% and chance gives 50%. Those cases rest on seven slabs, and no other ligand or sort of surface was tested. With two or more ligands on the atom, one search alone can miss a far lower form. "], "members": [{"member": "1", "note": "[Ba's share of the crystal] + H₂ → BaHF + HF.", "r²SCAN+rVV10": 6.44, "HSE06-D3(BJ)": 6.24, "rev-vdW-DF2": 6.04, "RPBE": 5.06, "ωB97M-V": 6.42}, {"member": "2", "note": "[Ba's share of the crystal] + 2 H₂ → BaH₂ + 2 HF.", "r²SCAN+rVV10": 8.91, "HSE06-D3(BJ)": 8.55, "rev-vdW-DF2": 8.52, "RPBE": 7.44, "ωB97M-V": 8.8}], "agreement": {"margin": 0.03, "all methods but RPBE": {"on_each_member's_sign": {"agree": 2, "disagree": 0}, "on_each_pair's_order": {"agree": 1, "disagree": 0}}, "all methods": {"on_each_member's_sign": {"agree": 2, "disagree": 0}, "on_each_pair's_order": {"agree": 1, "disagree": 0}}, "HSE06-D3(BJ) against r²SCAN+rVV10": {"on_each_member's_sign": {"agree": 2, "disagree": 0}, "on_each_pair's_order": {"agree": 1, "disagree": 0}, "mean_difference": -0.28, "mean_absolute_difference_as_percent_of_the_mean_size": 3.6, "mean_absolute_difference_in_changes_between_members_as_percent_of_their_mean_size": 6.5}, "rev-vdW-DF2 against r²SCAN+rVV10": {"on_each_member's_sign": {"agree": 2, "disagree": 0}, "on_each_pair's_order": {"agree": 1, "disagree": 0}, "mean_difference": -0.395, "mean_absolute_difference_as_percent_of_the_mean_size": 5.1, "mean_absolute_difference_in_changes_between_members_as_percent_of_their_mean_size": 0.4}, "ωB97M-V against r²SCAN+rVV10": {"on_each_member's_sign": {"agree": 2, "disagree": 0}, "on_each_pair's_order": {"agree": 1, "disagree": 0}, "mean_difference": -0.065, "mean_absolute_difference_as_percent_of_the_mean_size": 0.8, "mean_absolute_difference_in_changes_between_members_as_percent_of_their_mean_size": 3.6}, "RPBE against r²SCAN+rVV10": {"on_each_member's_sign": {"agree": 2, "disagree": 0}, "on_each_pair's_order": {"agree": 1, "disagree": 0}, "mean_difference": -1.43, "mean_absolute_difference_as_percent_of_the_mean_size": 18.6, "mean_absolute_difference_in_changes_between_members_as_percent_of_their_mean_size": 3.6}}}, {"quantity": "the energy to take up the last ligand from another reagent, in eV", "methods_and_checks": ["A model of a step in thermal atomic layer etching. Materials and reagents are varied systematically, so this pair needn't be a known or workable etch. Each value is the energy of its equation's right side less the left, so a large positive one is a very unfavourable step. What isn't in square brackets is a gas. Each gas is the one written molecule, though some would condense or form dimers, as those of Al and Ga do strongly. Plane-wave PAW DFT, with no zero-point terms. Learned potentials proposed the structures, r²SCAN+rVV10 converged them, and any other method is a single point on those. RPBE has no dispersion term, so can put a state that dispersion binds, as it does a large adsorbed molecule, far too high. This sort missed our check against the temperatures at which chlorosilanes and TiCl₄ begin to etch fluoride powders, which tests only an order. Over 17 cases, the energy of an atom's whole removal from one flat face in r²SCAN+rVV10 put 28 of 38 like pairs (74%) in the measured order, where the mark was 75% and chance gives 50%. Those cases rest on seven slabs, and no other ligand or sort of surface was tested. With two or more ligands on the atom, one search alone can miss a far lower form. "], "members": [{"member": "1", "note": "[surface] + SiH₄ → [Ba with 1 H] + SiH₃F.", "r²SCAN+rVV10": 1.35, "HSE06-D3(BJ)": 1.29, "rev-vdW-DF2": 1.35, "RPBE": 1.34, "ωB97M-V": 1.28}, {"member": "2", "note": "[Ba with 1 H] + SiH₄ → [Ba with 2 H] + SiH₃F. With 2 H, a form with a ligand on a neighbouring atom may lie lower.", "r²SCAN+rVV10": 1.37, "HSE06-D3(BJ)": 1.3, "rev-vdW-DF2": 1.36, "RPBE": 1.35, "ωB97M-V": 1.3}], "agreement": {"margin": 0.03, "all methods but RPBE": {"on_each_member's_sign": {"agree": 2, "disagree": 0}, "on_each_pair's_order": {"agree": 0, "disagree": 0, "too_close_to_tell": 1}}, "all methods": {"on_each_member's_sign": {"agree": 2, "disagree": 0}, "on_each_pair's_order": {"agree": 0, "disagree": 0, "too_close_to_tell": 1}}, "HSE06-D3(BJ) against r²SCAN+rVV10": {"on_each_member's_sign": {"agree": 2, "disagree": 0}, "on_each_pair's_order": {"agree": 0, "disagree": 0, "too_close_to_tell": 1}, "mean_difference": -0.065, "mean_absolute_difference_as_percent_of_the_mean_size": 4.8, "mean_absolute_difference_in_changes_between_members_as_percent_of_their_mean_size": null}, "rev-vdW-DF2 against r²SCAN+rVV10": {"on_each_member's_sign": {"agree": 2, "disagree": 0}, "on_each_pair's_order": {"agree": 0, "disagree": 0, "too_close_to_tell": 1}, "mean_difference": -0.005, "mean_absolute_difference_as_percent_of_the_mean_size": 0.4, "mean_absolute_difference_in_changes_between_members_as_percent_of_their_mean_size": null}, "ωB97M-V against r²SCAN+rVV10": {"on_each_member's_sign": {"agree": 2, "disagree": 0}, "on_each_pair's_order": {"agree": 0, "disagree": 0, "too_close_to_tell": 1}, "mean_difference": -0.07, "mean_absolute_difference_as_percent_of_the_mean_size": 5.1, "mean_absolute_difference_in_changes_between_members_as_percent_of_their_mean_size": null}, "RPBE against r²SCAN+rVV10": {"on_each_member's_sign": {"agree": 2, "disagree": 0}, "on_each_pair's_order": {"agree": 0, "disagree": 0, "too_close_to_tell": 1}, "mean_difference": -0.015, "mean_absolute_difference_as_percent_of_the_mean_size": 1.1, "mean_absolute_difference_in_changes_between_members_as_percent_of_their_mean_size": null}}}, {"quantity": "the energy of the whole removal from this site by that reagent, in eV", "methods_and_checks": ["A model of a step in thermal atomic layer etching. Materials and reagents are varied systematically, so this pair needn't be a known or workable etch. Each value is the energy of its equation's right side less the left, so a large positive one is a very unfavourable step. What isn't in square brackets is a gas. Each gas is the one written molecule, though some would condense or form dimers, as those of Al and Ga do strongly. Plane-wave PAW DFT, with no zero-point terms. Learned potentials proposed the structures, r²SCAN+rVV10 converged them, and any other method is a single point on those. RPBE has no dispersion term, so can put a state that dispersion binds, as it does a large adsorbed molecule, far too high. This sort missed our check against the temperatures at which chlorosilanes and TiCl₄ begin to etch fluoride powders, which tests only an order. Over 17 cases, the energy of an atom's whole removal from one flat face in r²SCAN+rVV10 put 28 of 38 like pairs (74%) in the measured order, where the mark was 75% and chance gives 50%. Those cases rest on seven slabs, and no other ligand or sort of surface was tested. With two or more ligands on the atom, one search alone can miss a far lower form. "], "members": [{"member": "1", "note": "[surface] + SiH₄ → [vacancy] + BaHF + SiH₃F.", "r²SCAN+rVV10": 7.22, "HSE06-D3(BJ)": 7.09, "rev-vdW-DF2": 6.75, "RPBE": 5.6, "ωB97M-V": 7.36}, {"member": "2", "note": "[surface] + 2 SiH₄ → [vacancy] + BaH₂ + 2 SiH₃F.", "r²SCAN+rVV10": 8.54, "HSE06-D3(BJ)": 8.4, "rev-vdW-DF2": 8.13, "RPBE": 7.01, "ωB97M-V": 8.64}], "agreement": {"margin": 0.03, "all methods but RPBE": {"on_each_member's_sign": {"agree": 2, "disagree": 0}, "on_each_pair's_order": {"agree": 1, "disagree": 0}}, "all methods": {"on_each_member's_sign": {"agree": 2, "disagree": 0}, "on_each_pair's_order": {"agree": 1, "disagree": 0}}, "HSE06-D3(BJ) against r²SCAN+rVV10": {"on_each_member's_sign": {"agree": 2, "disagree": 0}, "on_each_pair's_order": {"agree": 1, "disagree": 0}, "mean_difference": -0.135, "mean_absolute_difference_as_percent_of_the_mean_size": 1.7, "mean_absolute_difference_in_changes_between_members_as_percent_of_their_mean_size": 0.8}, "rev-vdW-DF2 against r²SCAN+rVV10": {"on_each_member's_sign": {"agree": 2, "disagree": 0}, "on_each_pair's_order": {"agree": 1, "disagree": 0}, "mean_difference": -0.44, "mean_absolute_difference_as_percent_of_the_mean_size": 5.6, "mean_absolute_difference_in_changes_between_members_as_percent_of_their_mean_size": 4.5}, "ωB97M-V against r²SCAN+rVV10": {"on_each_member's_sign": {"agree": 2, "disagree": 0}, "on_each_pair's_order": {"agree": 1, "disagree": 0}, "mean_difference": 0.12, "mean_absolute_difference_as_percent_of_the_mean_size": 1.5, "mean_absolute_difference_in_changes_between_members_as_percent_of_their_mean_size": 3.0}, "RPBE against r²SCAN+rVV10": {"on_each_member's_sign": {"agree": 2, "disagree": 0}, "on_each_pair's_order": {"agree": 1, "disagree": 0}, "mean_difference": -1.57, "mean_absolute_difference_as_percent_of_the_mean_size": 20.0, "mean_absolute_difference_in_changes_between_members_as_percent_of_their_mean_size": 6.8}}}]}